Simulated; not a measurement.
{"formula": "Ta4AlC3", "space_group": "P6_3/mmc", "property": "the elastic constants, and the bulk, shear and Young's moduli", "method": {"name": "small strains, starting from the crystal as relaxed in RPBE", "program": "our DFT code", "run_in": "RPBE", "as_run": ["Our DFT code strained the relaxed crystal, in RPBE."], "in_general": "The cell is strained slightly along each independent direction, its atoms are relaxed, and the elastic constants are read from the stresses, in the ground state's own method and magnetic order. The moduli are Hill's means for a dense polycrystal at 0 K. They say how a perfect crystal gives at first, and nothing of when it yields or breaks. Our DFT code, VASP or ABINIT gives the forces and stresses, and our own scripts fit the constants to them. Outside our DFT code they also relax the atoms, and they correct VASP's stress for its cutoff.", "caveats": ["Two forms have this group. This is β, with some Ta in trigonal prisms of C, and α is calculated apart."]}, "notes": ["Our DFT code strained the relaxed crystal, in RPBE."], "structure": {"cell": {"a": 3.117, "c": 24.801}, "sites": [["Ta", "4f", "1/3", "2/3", 0.0546], ["Ta", "4f", "1/3", "2/3", 0.6589], ["Al", "2c", "1/3", "2/3", 0.25], ["C", "2a", 0, 0, 0], ["C", "4e", 0, 0, 0.1102]], "relaxed_in": "RPBE", "starting_structure": "a calculated one from the Materials Project"}, "values": {"bulk_modulus_in_GPa": 229, "shear_modulus_in_GPa": 144, "Young's_modulus_in_GPa": 357}, "notes_on_the_results": {"notes": ["Elastic constants in GPa (atoms relaxed under strains of about 2%, x along a and y in the plane of a and b): C₁₁ = 441, C₁₂ = 124, C₁₃ = 133, C₃₃ = 403, C₄₄ = 133.", "A polycrystal, by Hill's mean: bulk modulus 229 GPa, shear modulus 144 GPa, Young's modulus 357 GPa, Poisson's ratio 0.24."]}, "run_times": {"this_calculation": ["Our DFT code, RPBE relaxation in a fixed cell for the elastic constants, 4 runs (16 atoms, 1,452 k-points, 5 steps): 16 to 67 s each on 16 vCPUs (AMD EPYC), summing to 2.8 min."]}}